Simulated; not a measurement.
{"formula": "VCoAs", "space_group": "F-43m", "property": "orbital make-up of the electronic states", "method": {"name": "r²SCAN, with Löwdin's projections of the states", "program": "our DFT code", "known_error": "In our tests on 61 crystals, our DFT code and VASP agreed within 0.05 eV on a centre and 1 point on a share nine times in ten, but another choice of orbitals often changes a share by 10 to 60% of itself, and typically moves a centre by 0.1 eV, or by 0.3 for an early metal's d and 0.7 for a metal's p."}, "notes": ["Our DFT code projects the states on free atoms' orbitals, made orthogonal by Löwdin's method, and our own script averages over energy, so counts and shares are approximate.", "A shell's centre is the mean energy of the middle 80% of its filled states, over all its element's atoms, and its marks are the means around their 10% and 90% points. Its count includes its share of the bonds, so a formally empty shell has one too.", "Energies are from the Fermi level, and states are counted down to −12 eV, or −17 for V 3d, As 4s and As 4p. A shell may have gaps between its marks, so its centre is a mean and needn't be a level. Weight in a distant band can pull a mark far out, and the centre too.", "Densities of states are of both spins, and are converged to about 5%, except beside narrow peaks and in dips. Those at the Fermi level are averaged over about 0.1 eV, so beside a steep edge they take in its tail.", "The rest of the states lies in shells that aren't named, such as most elements' outer s, or in no orbital, as between the atoms. Most metals' empty p shells aren't projected on, so their neighbours' counts and shares take in part of that weight.", "The remaining notes are on the crystal's structure and ground state.", "r²SCAN puts the magnetic metals Cr, Fe and Co too low in energy beside many of their compounds, so one that has been made can seem unstable, most of all where that element is among its competing phases.", "r²SCAN can give a metal moments that are too large, or that the real one lacks, and can choose the wrong order."], "caution": "The crystal's structure or ground state is in some doubt; see the notes after the results.", "structure": {"cell": {"a": 5.507}, "sites": [["V", "4a", 0, 0, 0], ["Co", "4c", 0.25, 0.25, 0.25], ["As", "4b", 0.5, 0.5, 0.5]], "relaxed_in": "r²SCAN", "starting_structure": "a calculated one from the Open Quantum Materials Database"}, "values": {"filled_shells": {"V 3d": {"electrons_per_atom": 3.9, "centre_eV": -2.5, "lower_mark_eV": -5.5, "upper_mark_eV": -0.3}, "Co 3d": {"electrons_per_atom": 7.9, "centre_eV": -2.88, "lower_mark_eV": -4.9, "upper_mark_eV": -1.8}, "As 4s": {"electrons_per_atom": 1.6, "centre_eV": -12.8, "lower_mark_eV": -13.5, "upper_mark_eV": -9.7}, "As 4p": {"electrons_per_atom": 3.9, "centre_eV": -5.12, "lower_mark_eV": -6.9, "upper_mark_eV": -2.1}}, "states_at_the_fermi_level_per_eV_per_atom": 0.8, "mean_states_per_eV_per_atom_in_ranges_from_the_fermi_level": {"−1.5 to 0 eV": 0.3, "−0.3 to 0 eV": 0.73, "0 to 0.3 eV": 1.08, "0 to 1.5 eV": 1.16}, "shares_at_the_fermi_level_percent": {"V 3d": 61, "Co 3d": 33, "As 4p": 4, "the rest": 1}, "states_at_the_fermi_level_per_eV_per_atom_of_its_element": {"V 3d": 1.47, "Co 3d": 0.78, "As 4s": 0.011, "As 4p": 0.1}}, "ground_state": {"method": "r²SCAN", "program": "our DFT code", "energy_above_hull_meV_per_atom": 69, "magnetic_order": "ferrimagnetic"}, "notes_on_the_results": {"notes": ["Within 1.5 eV of the Fermi level the density of states, per eV and atom and averaged over about 0.1 eV, is highest (1.73) at +1.20 eV. Within 1.5 eV of the Fermi level it is lowest (0.027) at −0.90 eV.", "The remaining notes are on the crystal's structure and ground state.", "The crystal lies 69 meV per atom above another structure of this formula, one from the Materials Project in space group Pnma."]}, "run_times": {"this_property": ["Our DFT code, r²SCAN single point with density of states (3 atoms, 11×11×11 k-mesh, 21×21×21 k-mesh for the density of states, spin-polarised): 52 s on 4 vCPUs (Intel Xeon)."]}}